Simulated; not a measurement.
{"material": "Rh(001) on Al₂O₃(0001) (corundum structure)", "family": "metal films on oxides and halides", "design": {"metal": "Rh(001)", "substrate": "Al2O3(0001)"}, "interface": "Rh(001) on Al₂O₃(0001) (corundum structure)", "metal_structure": "fcc", "model": "A clean film on a clean face, at 0 K. It is strained to a common cell with at least six of its atoms to a layer, and never to a smaller one or a multiple of that, even where the two lattices match, so it usually meets the face at many different sites. The work of adhesion is the work to part them, or twice the metal's surface energy if that is less. The contact angle follows from it by the Young–Dupré equation.", "method": "r²SCAN+rVV10 with PAW at 450 eV, in the DFT code. The learned potential PET-MAD searched for the face's reconstruction and the film's placing, and DFT relaxed the lowest that it found, with the ceramic's lower half held and the film's outer layers rigid. There is no dipole correction. Each material's crystal and surface energy, and an insulator's band edges, were calculated once beforehand, and aren't among this design's timed runs.", "check_against_measurements": {"summary": "The work of adhesion was compared with published wetting, mostly read at second hand (Harding 1970, Ogino 1973, Li 1992, Gladkikh 2015, and others). Nearly all is of liquid drops, whose works were divided by 0.78, the median ratio of the liquids' measured tensions to the calculated surface energies. On 46 pairs, changes were 0.73 J/m² off, against 0.84 for predicting none, but changes of substrate alone were no better than predicting none, and Fe, Co and Ni on silica came out about 1 J/m² too low. So the least change is supported only for a change of metal. A single contact angle, fitted to all pairs, does better, at 0.60. Pairs that reacted in the laboratory were left out, though some are allowed here, such as Ti on MgO. The angle was not scored, and the height and the barrier are unchecked. Three pairs that were found later, on Y₂O₃ and BaTiO₃, were missed by 0.4 to 0.6 J/m², and leave those figures nearly as they are. Only 16 of the listed crystals were compared, so the rest are unchecked, as are films of Sb, Bi and compounds.", "properties": {"work of adhesion": {"bar": "missed, with an error in a change of 0.73 J/m² where at most 0.45 was allowed, and 73% of signs right where 80% were needed", "least_change_taken_as_resolved": "0.8 J/m²"}}, "failed": {"a work of adhesion's change between two substrates": "an error in a change of 0.68 J/m², against a bar of 0.45 and 0.60 for predicting no change"}}, "known_limit": "The work to part is the strained film's, while the metal's surface energy is the unstrained one. The contact angle, the cap on the work of adhesion and any interface energy therefore mix the two, and may be biased where the strain changes the film's area by over 5%, as it does in this cell. The size of that bias wasn't calculated.", "work_of_adhesion_J_per_m2": 1.41, "work_to_part_J_per_m2": 1.41, "work_to_part_before_sides_relax_J_per_m2": 1.92, "work_to_part_by_PET_MAD_J_per_m2": 0.96, "contact_angle_degrees": 123, "metal_surface_energy_J_per_m2": 3.08, "ceramic_surface_energy_mean_of_both_faces_J_per_m2": 2.13, "first_layer_above_highest_ceramic_atom_angstrom": 2.08, "first_layer_to_nearest_ceramic_atom": {"Rh–Al": {"least_angstrom": 2.42, "mean_angstrom": 2.75}, "Rh–O": {"least_angstrom": 2.23, "mean_angstrom": 2.76}}, "area_angstrom2": 97.8, "film_principal_strains": [-0.0283, -0.065], "angle_as_laid_between_film_shortest_in_plane_bond_and_face_shortest_repeat_degrees": 12.2, "k_mesh": [3, 2, 1], "electron_barrier_with_HSE06_edges_eV": 5.48, "ceramic_HSE06_gap_on_its_mesh_eV": 8.16, "barrier_range_over_the_middle_atoms_eV": 0.34, "barrier_definition": "The bulk's HSE06 conduction edge, lined up on the electrostatic potential at the slab's middle atoms, less the slab's r²SCAN+rVV10 Fermi level. The range is the span of those atoms' line-ups. That span is between single sites of a thin, relaxed slab, and isn't the mean's error. In 101 test designs the innermost atoms alone moved the mean by at most about 0.25 eV.", "bulk_HSE06_and_r2SCAN_edges_seconds_on_16_CPUs": 27, "structure_relaxed_by_PET_MAD": {"cell_angstrom": [[0.0, 8.231, 0.0], [-11.88, 4.115, 0.0], [0.0, 0.0, 26.256]], "elements": ["Al", "Al", "Al", "Al", "Al", "O", "O", "O", "O", "O", "O", "O", "O", "O", "O", "O", "O", "O", "O", "O", "Al", "Al", "Al", "Al", "Al", "Al", "Al", "Al", "Al", "Al", "O", "O", "O", "O", "O", "O", "O", "O", "O", "O", "O", "O", "O", "O", "O", "Al", "Al", "Al", "Al", "Al", "Al", "Al", "Al", "Al", "Al", "O", "O", "O", "O", "O", "O", "O", "O", "O", "O", "O", "O", "O", "O", "O", "Al", "Al", "Al", "Al", "Al", "Al", "Al", "Al", "Al", "Al", "O", "O", "O", "O", "O", "O", "O", "O", "O", "O", "O", "O", "O", "O", "O", "Al", "Al", "Al", "Al", "Al", "Rh", "Rh", "Rh", "Rh", "Rh", "Rh", "Rh", "Rh", "Rh", "Rh", "Rh", "Rh", "Rh", "Rh", "Rh", "Rh", "Rh", "Rh", "Rh", "Rh", "Rh", "Rh", "Rh", "Rh", "Rh", "Rh", "Rh", "Rh", "Rh", "Rh", "Rh", "Rh", "Rh", "Rh", "Rh", "Rh", "Rh", "Rh", "Rh", "Rh", "Rh", "Rh", "Rh", "Rh", "Rh", "Rh", "Rh", "Rh", "Rh", "Rh", "Rh", "Rh", "Rh", "Rh", "Rh", "Rh", "Rh", "Rh", "Rh", "Rh"], "positions_angstrom": [[-7.13, 6.857, 5.5], [-9.506, 10.972, 5.5], [-0.002, 2.741, 5.5], [-2.378, 6.857, 5.5], [-4.754, 2.741, 5.5], [-3.252, 5.422, 5.658], [-5.628, 9.538, 5.658], [-8.004, 5.422, 5.658], [-10.38, 9.538, 5.658], [-0.876, 1.307, 5.658], [-5.45, 6.817, 5.659], [-7.826, 10.933, 5.659], [-10.203, 6.817, 5.659], [-0.698, 6.817, 5.659], [-3.074, 2.702, 5.659], [-5.559, 4.216, 5.658], [-7.935, 8.332, 5.658], [-10.311, 4.216, 5.658], [-0.807, 4.216, 5.658], [-3.183, 8.332, 5.658], [-7.13, 4.114, 6.536], [-9.506, 8.229, 6.536], [-0.002, 8.229, 6.536], [-2.378, 4.114, 6.536], [-4.754, 8.229, 6.536], [-4.754, 5.486, 6.803], [-7.13, 9.601, 6.803], [-9.506, 5.486, 6.803], [-0.002, 5.486, 6.803], [-2.378, 1.37, 6.803], [-3.855, 4.111, 7.804], [-6.231, 8.226, 7.804], [-8.607, 4.111, 7.804], [-10.983, 8.226, 7.804], [-1.479, 8.226, 7.804], [-8.763, 6.952, 7.804], [-11.139, 11.067, 7.804], [-1.635, 2.836, 7.804], [-4.011, 6.952, 7.804], [-6.387, 2.836, 7.804], [-6.394, 5.396, 7.804], [-8.77, 9.512, 7.804], [-11.146, 5.396, 7.804], [-1.641, 5.396, 7.804], [-4.017, 9.512, 7.804], [-7.128, 6.859, 8.661], [-9.504, 10.974, 8.661], [0.0, 2.744, 8.661], [-2.376, 6.859, 8.661], [-4.752, 2.744, 8.661], [-7.127, 4.112, 9.154], [-9.5, 8.23, 9.158], [-0.008, 0.001, 9.151], [-2.378, 4.115, 9.158], [-4.746, 8.23, 9.156], [-5.657, 6.848, 9.973], [-8.041, 10.957, 9.96], [-10.387, 6.866, 10.052], [-0.908, 6.863, 9.978], [-3.279, 2.734, 9.977], [-7.868, 8.117, 10.01], [-10.243, 4.016, 9.973], [-0.705, 4.02, 9.995], [-3.097, 8.145, 9.987], [-5.484, 4.018, 9.973], [-7.881, 5.594, 9.997], [-10.265, 9.684, 9.996], [-0.728, 1.477, 9.988], [-3.112, 5.592, 9.975], [-5.495, 9.698, 9.975], [-4.743, 5.484, 10.973], [-7.113, 9.6, 10.97], [-9.508, 5.447, 10.97], [-0.028, 5.518, 10.952], [-2.385, 1.377, 10.992], [-7.092, 6.85, 11.251], [-9.503, 10.967, 11.235], [-0.014, 2.714, 11.263], [-2.381, 6.874, 11.262], [-4.755, 2.743, 11.245], [-6.257, 5.517, 12.116], [-8.631, 9.647, 12.085], [-11.008, 5.521, 12.173], [-1.509, 5.53, 12.106], [-3.898, 1.425, 12.134], [-4.048, 4.159, 12.113], [-6.401, 8.26, 12.135], [-8.778, 4.148, 12.082], [-11.182, 8.23, 12.256], [-1.638, 8.283, 12.148], [-3.956, 6.778, 12.116], [-6.334, 2.642, 12.115], [-8.669, 6.752, 12.257], [-11.079, 10.879, 12.122], [-1.597, 2.675, 12.112], [-7.123, 4.099, 12.608], [-9.462, 8.274, 12.66], [0.016, 8.202, 12.698], [-2.4, 4.131, 12.626], [-4.743, 8.23, 12.651], [-14.854, 17.931, 14.953], [-13.957, 15.475, 14.968], [-13.248, 12.934, 14.874], [-12.461, 18.716, 14.927], [-18.116, 19.605, 14.941], [-17.231, 17.124, 14.9], [-16.359, 14.644, 14.876], [-15.687, 20.39, 15.013], [-21.206, 21.171, 15.062], [-20.365, 18.701, 14.353], [-19.617, 16.324, 15.034], [-18.844, 22.11, 14.9], [-11.672, 16.433, 14.321], [-22.758, 18.081, 14.854], [-21.978, 23.726, 14.915], [-14.05, 19.56, 16.898], [-13.242, 17.079, 16.857], [-12.453, 14.61, 16.872], [-11.694, 12.178, 16.828], [-17.246, 21.249, 16.857], [-16.463, 18.769, 16.883], [-15.633, 16.294, 16.85], [-14.858, 13.821, 16.888], [-20.396, 22.887, 16.899], [-19.61, 20.409, 16.904], [-18.84, 17.955, 16.863], [-18.004, 15.478, 16.852], [-22.784, 22.068, 16.891], [-21.995, 19.594, 16.882], [-21.229, 17.156, 16.862], [-14.858, 17.94, 18.862], [-14.066, 15.471, 18.862], [-13.274, 13.002, 18.862], [-12.482, 18.763, 18.862], [-18.026, 19.586, 18.862], [-17.234, 17.117, 18.862], [-16.442, 14.648, 18.862], [-15.65, 20.409, 18.862], [-21.194, 21.232, 18.862], [-20.402, 18.763, 18.862], [-19.61, 16.294, 18.862], [-18.818, 22.056, 18.862], [-11.69, 16.294, 18.862], [-22.778, 17.94, 18.862], [-21.986, 23.702, 18.862], [-14.066, 19.586, 20.756], [-13.274, 17.117, 20.756], [-12.482, 14.648, 20.756], [-11.69, 12.178, 20.756], [-17.234, 21.232, 20.756], [-16.442, 18.763, 20.756], [-15.65, 16.294, 20.756], [-14.858, 13.825, 20.756], [-20.402, 22.879, 20.756], [-19.61, 20.409, 20.756], [-18.818, 17.94, 20.756], [-18.026, 15.471, 20.756], [-22.778, 22.056, 20.756], [-21.986, 19.586, 20.756], [-21.194, 17.117, 20.756]]}, "structure_relaxed_by_DFT": {"cell_angstrom": [[0.0, 8.231, 0.0], [-11.88, 4.115, 0.0], [0.0, 0.0, 26.256]], "elements": ["Al", "Al", "Al", "Al", "Al", "O", "O", "O", "O", "O", "O", "O", "O", "O", "O", "O", "O", "O", "O", "O", "Al", "Al", "Al", "Al", "Al", "Al", "Al", "Al", "Al", "Al", "O", "O", "O", "O", "O", "O", "O", "O", "O", "O", "O", "O", "O", "O", "O", "Al", "Al", "Al", "Al", "Al", "Al", "Al", "Al", "Al", "Al", "O", "O", "O", "O", "O", "O", "O", "O", "O", "O", "O", "O", "O", "O", "O", "Al", "Al", "Al", "Al", "Al", "Al", "Al", "Al", "Al", "Al", "O", "O", "O", "O", "O", "O", "O", "O", "O", "O", "O", "O", "O", "O", "O", "Al", "Al", "Al", "Al", "Al", "Rh", "Rh", "Rh", "Rh", "Rh", "Rh", "Rh", "Rh", "Rh", "Rh", "Rh", "Rh", "Rh", "Rh", "Rh", "Rh", "Rh", "Rh", "Rh", "Rh", "Rh", "Rh", "Rh", "Rh", "Rh", "Rh", "Rh", "Rh", "Rh", "Rh", "Rh", "Rh", "Rh", "Rh", "Rh", "Rh", "Rh", "Rh", "Rh", "Rh", "Rh", "Rh", "Rh", "Rh", "Rh", "Rh", "Rh", "Rh", "Rh", "Rh", "Rh", "Rh", "Rh", "Rh", "Rh", "Rh", "Rh", "Rh", "Rh", "Rh"], "positions_angstrom": [[-7.13, 6.857, 5.5], [-9.506, 10.972, 5.5], [-0.002, 2.741, 5.5], [-2.378, 6.857, 5.5], [-4.754, 2.741, 5.5], [-3.252, 5.422, 5.658], [-5.628, 9.538, 5.658], [-8.004, 5.422, 5.658], [-10.38, 9.538, 5.658], [-0.876, 1.307, 5.658], [-5.45, 6.817, 5.659], [-7.826, 10.933, 5.659], [-10.203, 6.817, 5.659], [-0.698, 6.817, 5.659], [-3.074, 2.702, 5.659], [-5.559, 4.216, 5.658], [-7.935, 8.332, 5.658], [-10.311, 4.216, 5.658], [-0.807, 4.216, 5.658], [-3.183, 8.332, 5.658], [-7.13, 4.114, 6.536], [-9.506, 8.229, 6.536], [-0.002, 8.229, 6.536], [-2.378, 4.114, 6.536], [-4.754, 8.229, 6.536], [-4.754, 5.486, 6.803], [-7.13, 9.601, 6.803], [-9.506, 5.486, 6.803], [-0.002, 5.486, 6.803], [-2.378, 1.37, 6.803], [-3.855, 4.111, 7.804], [-6.231, 8.226, 7.804], [-8.607, 4.111, 7.804], [-10.983, 8.226, 7.804], [-1.479, 8.226, 7.804], [-8.763, 6.952, 7.804], [-11.139, 11.067, 7.804], [-1.635, 2.836, 7.804], [-4.011, 6.952, 7.804], [-6.387, 2.836, 7.804], [-6.394, 5.396, 7.804], [-8.77, 9.512, 7.804], [-11.146, 5.396, 7.804], [-1.641, 5.396, 7.804], [-4.017, 9.512, 7.804], [-7.128, 6.859, 8.661], [-9.504, 10.974, 8.661], [0.0, 2.744, 8.661], [-2.376, 6.859, 8.661], [-4.752, 2.744, 8.661], [-7.129, 4.112, 9.126], [-9.501, 8.228, 9.135], [-0.003, 0.003, 9.131], [-2.375, 4.117, 9.132], [-4.746, 8.232, 9.13], [-5.654, 6.854, 9.975], [-8.038, 10.958, 9.953], [-10.388, 6.865, 10.054], [-0.899, 6.871, 9.99], [-3.281, 2.74, 9.974], [-7.867, 8.113, 10.002], [-10.247, 4.02, 9.982], [-0.714, 4.024, 9.997], [-3.098, 8.153, 9.988], [-5.49, 4.018, 9.97], [-7.872, 5.589, 9.996], [-10.261, 9.683, 9.995], [-0.723, 1.476, 10.0], [-3.102, 5.592, 9.973], [-5.493, 9.694, 9.974], [-4.739, 5.489, 10.948], [-7.12, 9.592, 10.944], [-9.495, 5.455, 10.968], [-0.014, 5.504, 10.955], [-2.388, 1.395, 10.976], [-7.099, 6.845, 11.244], [-9.489, 10.961, 11.22], [-0.014, 2.727, 11.261], [-2.372, 6.887, 11.242], [-4.763, 2.749, 11.226], [-6.24, 5.52, 12.111], [-8.624, 9.634, 12.063], [-11.004, 5.539, 12.201], [-1.493, 5.569, 12.119], [-3.906, 1.444, 12.132], [-4.058, 4.165, 12.093], [-6.409, 8.254, 12.138], [-8.784, 4.141, 12.074], [-11.204, 8.235, 12.251], [-1.649, 8.305, 12.153], [-3.941, 6.772, 12.095], [-6.338, 2.625, 12.103], [-8.668, 6.734, 12.239], [-11.054, 10.871, 12.129], [-1.604, 2.686, 12.105], [-7.12, 4.098, 12.557], [-9.481, 8.249, 12.588], [0.019, 8.194, 12.637], [-2.401, 4.159, 12.57], [-4.739, 8.225, 12.593], [-14.883, 17.93, 14.785], [-14.043, 15.456, 14.816], [-13.312, 12.956, 14.689], [-12.497, 18.73, 14.745], [-18.066, 19.597, 14.783], [-17.244, 17.108, 14.704], [-16.417, 14.612, 14.698], [-15.666, 20.392, 14.888], [-21.193, 21.213, 14.924], [-20.387, 18.755, 14.438], [-19.635, 16.3, 14.896], [-18.845, 22.109, 14.662], [-11.67, 16.345, 14.432], [-22.781, 17.972, 14.64], [-21.984, 23.682, 14.719], [-14.053, 19.554, 16.739], [-13.26, 17.075, 16.687], [-12.458, 14.612, 16.683], [-11.708, 12.173, 16.67], [-17.256, 21.229, 16.718], [-16.469, 18.764, 16.729], [-15.652, 16.286, 16.695], [-14.866, 13.818, 16.742], [-20.406, 22.874, 16.745], [-19.616, 20.394, 16.743], [-18.846, 17.945, 16.692], [-18.022, 15.458, 16.689], [-22.801, 22.058, 16.725], [-21.999, 19.583, 16.703], [-21.242, 17.147, 16.688], [-14.867, 17.931, 18.707], [-14.075, 15.462, 18.707], [-13.283, 12.993, 18.707], [-12.491, 18.754, 18.707], [-18.035, 19.577, 18.707], [-17.243, 17.108, 18.707], [-16.451, 14.639, 18.707], [-15.659, 20.4, 18.707], [-21.203, 21.224, 18.707], [-20.411, 18.754, 18.707], [-19.619, 16.285, 18.707], [-18.827, 22.047, 18.707], [-11.699, 16.285, 18.707], [-22.787, 17.931, 18.707], [-21.995, 23.693, 18.707], [-14.075, 19.577, 20.601], [-13.283, 17.108, 20.601], [-12.491, 14.639, 20.601], [-11.699, 12.17, 20.601], [-17.243, 21.224, 20.601], [-16.451, 18.754, 20.601], [-15.659, 16.285, 20.601], [-14.867, 13.816, 20.601], [-20.411, 22.87, 20.601], [-19.619, 20.4, 20.601], [-18.827, 17.931, 20.601], [-18.035, 15.462, 20.601], [-22.787, 22.047, 20.601], [-21.995, 19.577, 20.601], [-21.203, 17.108, 20.601]]}, "notes_on_the_results": {"warnings": ["The ceramic's highest atom, from which the height is taken, is one Al that stands 0.36 Å higher than the top of the bare face. It needn't have risen alone."]}, "run_times": ["search of a film's placings with PET-MAD (160 atoms): 150 s on 16 vCPUs (AMD EPYC).", "r²SCAN+rVV10 relaxation of a slab, 5 runs (60 to 160 atoms): 36 to 1,133 s each on 16 vCPUs (AMD EPYC, Intel Xeon).", "r²SCAN+rVV10 levels of a slab (160 atoms): 106 s on 16 vCPUs (AMD EPYC)."]}